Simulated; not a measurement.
{"formula": "AlCl4", "space_group": "P-1", "property": "band gap", "method": {"name": "HSE06, without phonons or spin–orbit coupling, but for the values that name the coupling", "program": "dft"}, "notes": ["HSE06's band edges were sought on its k-mesh, at points where the ground state's bands lie at or near their edges, and where its own levels pointed to a narrower gap. So a place that symmetry doesn't fix is usually taken from those bands, and is only rough.", "Coordinates of k are in the reciprocal axes of the conventional cell."], "caution": "The crystal's structure or ground state is in some doubt; see the notes after the results.", "values": {"band_gap_eV": 4.5, "gap_type": "indirect", "valence_top_at": "Γ", "conduction_bottom_at": "near k = (0.31, 0.13, −0.01)", "least_direct_gap_eV": 4.55, "least_direct_gap_at": "Γ", "band_gap_with_spin_orbit_eV": 4.49}, "structure": {"cell": {"a": 6.291, "b": 6.606, "c": 6.882, "alpha": 89.6, "beta": 93.16, "gamma": 68.92}, "sites": [["Al", "2i", 0.2309, 0.0354, 0.4079], ["Cl", "2i", -0.0126, 0.2005, 0.626], ["Cl", "2i", 0.1724, 0.1586, 0.1204], ["Cl", "2i", 0.3369, 0.5951, 0.9634], ["Cl", "2i", 0.4609, 0.2481, 0.5114]], "relaxed_in": "r²SCAN+rVV10", "starting_structure": "a calculated one from the Open Quantum Materials Database"}, "ground_state": {"method": "r²SCAN+rVV10", "program": "dft", "energy_above_hull_meV_per_atom": 58, "band_gap_eV": 3.26, "magnetic_order": "none"}, "notes_on_the_results": {"notes": ["The gap with spin–orbit coupling is HSE06's, less the 0.01 eV that the coupling takes from the gap in r²SCAN on this structure.", "The remaining notes are on the crystal's structure and ground state.", "The crystal's relaxation moved far from the starting structure.", "Another structure of this formula, one from OQMD in space group C2/m, lies 25 meV per atom below the crystal."], "on_the_method": {"known_error": "In our tests on ten ionic halides to which it gave 4 to 6 eV, HSE06 was 1.1 to 2.6 eV narrower than the measured band gap."}}, "run_times": {"this_property": ["HSE06 single point with band energies (10 atoms, 3×3×3 k-mesh, bands at 8 k-points): 13 s on 16 vCPUs (Intel Xeon).", "r²SCAN single point (10 atoms, 48 k-points): 10 s on 4 vCPUs (Intel Xeon).", "r²SCAN single point (10 atoms, 150 k-points): 8 s on 16 vCPUs (Intel Xeon).", "r²SCAN single point with band energies (10 atoms, 48 k-points, bands at 155 k-points): 11 s on 16 vCPUs (Intel Xeon).", "r²SCAN single point with band energies (10 atoms, 48 k-points, bands at 52 k-points): 22 s on 4 vCPUs (Intel Xeon).", "r²SCAN+SOC single point with band energies (10 atoms, 48 k-points, with a search for the band edges over many further k-points): 18 s on 16 vCPUs (Intel Xeon).", "Together these used 15 vCPU-minutes.", "Of these, the runs added for a study of the band edges with spin–orbit coupling (methods run: r²SCAN, r²SCAN+SOC) used 12 vCPU-minutes.", "A calculation may also rest on runs that weren't added for it."]}}